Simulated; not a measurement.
{"formula": "NiIn2PuO8", "space_group": "C2/m", "property": "band gap", "method": {"name": "HSE06, without phonons or spin–orbit coupling", "program": "dft", "known_error": "We have no test on such magnets, and in our tests on four magnetic dioxides of actinides HSE06 missed the measured gap by 0.3 eV on average."}, "notes": ["Whether the gap is direct is judged in the zone of the magnetic cell, which is twice as large as the crystal's primitive cell and folds its bands.", "HSE06 can hold up moments and open a false gap in a compound that is really a metal, as many with one d electron or a mixed valence are.", "Spin–orbit coupling, which is left out, splits a partly filled f shell, and may change this gap markedly.", "The remaining notes are on the crystal's structure and ground state.", "A partly filled 5f shell has several states in r²SCAN, and a calculation can end in one that is up to 0.1 eV per atom above the lowest, with another gap and another ranking of the magnetic orders.", "r²SCAN puts the filled 5f levels of plutonium too high and the empty ones too low, so the real gap may be much wider than r²SCAN's, as it was by 1.5 to 2 eV in our tests of three dioxides.", "r²SCAN+U can choose the wrong magnetic order, or give one to a crystal that really has none."], "caution": "The crystal's structure or ground state is in some doubt; see the notes after the results.", "values": {"band_gap_eV": 1.76, "gap_type": "indirect, but nearly direct", "least_direct_gap_eV": 1.77, "band_gap_with_spin_orbit_eV": null, "sizes_of_the_largest_moments_within_atomic_spheres_μB": {"Pu": 1.17, "Ni": 0.97}}, "structure": {"cell": {"a": 7.098, "b": 6.615, "c": 6.462, "beta": 95.31}, "sites": [["Ni", "2a", 0, 0, 0], ["In", "4i", 0.4706, 0, 0.2332], ["Pu", "2c", 0, 0, 0.5], ["O", "4g", 0, 0.2863, 0], ["O", "4h", 0, 0.3039, 0.5], ["O", "4i", 0.1684, 0, 0.2412], ["O", "4i", 0.1945, 0, 0.7148]], "relaxed_in": "r²SCAN+U (U = 2.4 eV on Ni)", "starting_structure": "a calculated one from the Alexandria database"}, "ground_state": {"method": "r²SCAN+U", "program": "dft", "energy_above_hull_meV_per_atom": 120, "band_gap_eV": 0.44, "band_gap_with_spin_orbit_eV": 0.45, "magnetic_order": "antiferromagnetic"}, "notes_on_the_results": {"notes": ["HSE06 with spin–orbit coupling isn't set up here for magnets. The change that the coupling makes in r²SCAN+U would leave a gap of 1.78 eV, but what it does to this partly filled shell there needn't hold in HSE06.", "The remaining notes are on the crystal's structure and ground state.", "The ground state's moments on plutonium are the spins alone, without the orbital moments that spin–orbit coupling brings. The real moments on plutonium, and their order, may be quite different, or they may vanish."]}, "run_times": {"this_property": ["HSE06 single point with band energies, 2 runs (24 atoms, 24 k-points, bands at 4 k-points, spin-polarised): 8.6 to 8.9 min each on 16 vCPUs (Intel Xeon).", "PBEsol+U single point, 2 runs (24 atoms, 8 k-points, spin-polarised): 28 s each on 4 vCPUs (Intel Xeon).", "PBEsol+U search for the lowest filling of the orbitals (24 atoms, 8 k-points, spin-polarised, light settings): 3.6 min on 4 vCPUs (Intel Xeon).", "Together these used 5.0 vCPU-hours."]}}